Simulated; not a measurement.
{"series": "Exchange of hydroxide, oxide or water for C₃H₄O₄, to give Hf(IV) with 2 × malonate, at a net charge of q", "what_changes": "the net charge q, by protons", "about": "These values are gathered from the members' own records, and the series may have further members that aren't given here. A pair of members is compared in the methods that have both. The methods disagree on it if two put it in opposite orders, each by more than any stated margin, and it's otherwise too close to tell if one is within that margin. Signs are counted likewise. A percentage is null where the mean size is within the margin. Agreement between methods doesn't show that they're right.", "quantities": [{"quantity": "log₁₀ K of exchange, with 12 outer waters", "methods_and_checks": ["Single points in def2-TZVPD and SMD water, with any CCSD(T) in a local approximation (DLPNO) and near its basis limit, on B3LYP-D4's structures and vibrations of the lowest forms that a learned potential proposed, at 25 °C. Any CCSD(T) has ωB97M-V's outer waters. All methods share their arrangements, which scatter by about 6 kJ/mol a solute, so small differences between members may be chance. We found too few measured constants of this sort to check it. As a rough guide, this is the check of our binding constants. Against 553 binding constants that were measured, or follow from measured constants, ωB97M-V's values with 12 outer waters were 2.5 powers of ten off on average (50% of their mean size), with a mean error of +1.8."], "members": [{"member": "q = 0", "note": "[Hf(C₃H₂O₄)(OH)₂(H₂O)₄] + C₃H₄O₄ ⇌ [Hf(C₃H₂O₄)₂(H₂O)₃] + 3 H₂O.", "ωB97M-V": 9.9, "PBE0-D3(BJ)": 13.2, "r²SCAN-D4": 9.7}, {"member": "q = −2", "note": "[Hf(C₃H₂O₄)(OH)₄]²⁻ + C₃H₄O₄ ⇌ [Hf(C₃H₂O₄)₂(OH)₂]²⁻ + 2 H₂O.", "ωB97M-V": 9.3, "PBE0-D3(BJ)": 9.2, "r²SCAN-D4": 7.6}], "agreement": {"margin": 0.5, "all methods": {"on_each_member's_sign": {"agree": 2, "disagree": 0}, "on_each_pair's_order": {"agree": 1, "disagree": 0}}, "PBE0-D3(BJ) against ωB97M-V": {"on_each_member's_sign": {"agree": 2, "disagree": 0}, "on_each_pair's_order": {"agree": 1, "disagree": 0}, "mean_difference": 1.6, "mean_absolute_difference_as_percent_of_the_mean_size": 17.7, "mean_absolute_difference_in_changes_between_members_as_percent_of_their_mean_size": 566.7}, "r²SCAN-D4 against ωB97M-V": {"on_each_member's_sign": {"agree": 2, "disagree": 0}, "on_each_pair's_order": {"agree": 1, "disagree": 0}, "mean_difference": -0.95, "mean_absolute_difference_as_percent_of_the_mean_size": 9.9, "mean_absolute_difference_in_changes_between_members_as_percent_of_their_mean_size": 250.0}}}, {"quantity": "log₁₀ K of exchange, with no outer waters", "methods_and_checks": ["Single points in def2-TZVPD and SMD water, with any CCSD(T) in a local approximation (DLPNO) and near its basis limit, on B3LYP-D4's structures and vibrations of the lowest forms that a learned potential proposed, at 25 °C. Each species' form was chosen by ωB97M-V, allowing for outer waters, and so needn't be its lowest without them, or in another method. We found too few measured constants of this sort to check it. As a rough guide, this is the check of our binding constants. Against 553 binding constants that were measured, or follow from measured constants, ωB97M-V's values with no outer waters were 9.3 powers of ten off on average (185% of their mean size), with a mean error of +9.3."], "members": [{"member": "q = 0", "note": "[Hf(C₃H₂O₄)(OH)₂(H₂O)₃] + C₃H₄O₄ ⇌ [Hf(C₃H₂O₄)₂(H₂O)₃] + 2 H₂O.", "ωB97M-V": 7.1, "PBE0-D3(BJ)": 7.6, "r²SCAN-D4": 6.6, "LC-ωPBE-D3(BJ)": 8.1}, {"member": "q = −2", "note": "[Hf(C₃H₂O₄)(OH)₄]²⁻ + C₃H₄O₄ ⇌ [Hf(C₃H₂O₄)₂(OH)₂]²⁻ + 2 H₂O.", "ωB97M-V": 15.0, "PBE0-D3(BJ)": 15.9, "r²SCAN-D4": 15.1, "LC-ωPBE-D3(BJ)": 15.9}], "agreement": {"margin": 0.5, "all methods": {"on_each_member's_sign": {"agree": 2, "disagree": 0}, "on_each_pair's_order": {"agree": 1, "disagree": 0}}, "PBE0-D3(BJ) against ωB97M-V": {"on_each_member's_sign": {"agree": 2, "disagree": 0}, "on_each_pair's_order": {"agree": 1, "disagree": 0}, "mean_difference": 0.7, "mean_absolute_difference_as_percent_of_the_mean_size": 6.3, "mean_absolute_difference_in_changes_between_members_as_percent_of_their_mean_size": 5.1}, "r²SCAN-D4 against ωB97M-V": {"on_each_member's_sign": {"agree": 2, "disagree": 0}, "on_each_pair's_order": {"agree": 1, "disagree": 0}, "mean_difference": -0.2, "mean_absolute_difference_as_percent_of_the_mean_size": 2.7, "mean_absolute_difference_in_changes_between_members_as_percent_of_their_mean_size": 7.6}, "LC-ωPBE-D3(BJ) against ωB97M-V": {"on_each_member's_sign": {"agree": 2, "disagree": 0}, "on_each_pair's_order": {"agree": 1, "disagree": 0}, "mean_difference": 0.95, "mean_absolute_difference_as_percent_of_the_mean_size": 8.6, "mean_absolute_difference_in_changes_between_members_as_percent_of_their_mean_size": 1.3}}}, {"quantity": "the product's shortest bond from the centre to that ligand, in Å", "methods_and_checks": ["B3LYP-D4 in C-PCM water, with no outer waters. Each species' form was chosen by ωB97M-V, allowing for outer waters, and so needn't be its lowest without them, or in another method."], "members": [{"member": "q = 0", "note": "In [Hf(C₃H₂O₄)₂(H₂O)₃].", "B3LYP-D4": 2.064}, {"member": "q = −2", "note": "In [Hf(C₃H₂O₄)₂(OH)₂]²⁻.", "B3LYP-D4": 2.129}]}]}